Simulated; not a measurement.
{"formula": "Li3PdF6", "space_group": "R-3", "property": "relaxed structure and formation energy", "method": {"name": "r²SCAN", "program": "dft", "known_error": "On oxides and halides in our tests, it missed measured formation enthalpies by 0.07 eV per atom and volumes by 1% on average. Its competing phases and elements may have used any of our builds. Put on one zero, their energies agreed within 0.13 meV per atom in nine of ten, but about one magnetic run in fifty ended in another state."}, "notes": ["A learned potential took the relaxation's first steps, and DFT finished it. No distortion of lower symmetry was looked for, except any that an order of spins or orbitals brings, so the crystal may be unstable against one.", "The hull is built from a list of measured and predicted phases of these elements, in the same method. Most of those were relaxed by a learned potential and then loosely by DFT, which in a few left the potential's cell as it was.", "In our tests the cohesive energies of 22 transition metals missed by 0.4 eV per atom on average, and a compound carries its elements' errors in proportion.", "A label such as Pd1 counts that element's sites, in the structure's order.", "The formation energy is relative to bcc Li, fcc Pd (ferromagnetic in r²SCAN, unlike the real metal; the moments lower that metal by about 10 meV per Pd atom) and F₂ molecules.", "r²SCAN can choose the wrong magnetic order, or give one to a crystal that really has none."], "caution": "Some of these results are doubtful; see the notes after them.", "structure": {"cell": {"a": 8.536, "c": 10.57}, "sites": [["Li", "18f", 0.0154, 0.2349, 0.21], ["Pd", "3a", 0, 0, 0], ["Pd", "3b", 0, 0, 0.5], ["F", "18f", 0.0099, 0.1922, 0.8634], ["F", "18f", 0.0262, 0.1938, 0.3942]], "relaxed_in": "r²SCAN", "before_relaxation": {"source": "a calculated one from the Alexandria database", "space_group": "R-3", "cell": {"a": 8.723, "c": 10.394}, "sites": [["Li", "18f", 0.0389, 0.2632, 0.2106], ["Pd", "3a", 0, 0, 0], ["Pd", "3b", 0, 0, 0.5], ["F", "18f", 0.0204, 0.1883, 0.8715], ["F", "18f", 0.0201, 0.2102, 0.3973]]}}, "values": {"formation_energy_eV_per_atom": -2.459, "energy_above_hull_meV_per_atom": 55, "cohesive_energy_eV_per_atom": 3.87, "band_gap_eV": 0.61, "gap_is_direct": false, "least_direct_gap_eV": 0.62, "density_g_per_cm3": 3.6, "volume_Å3_per_atom": 11.12, "magnetic_order": "ferromagnetic", "kind_of_order_is_decided_in_this_method": false, "net_moment_μB_per_formula_unit": 1.0, "dimensions_of_bonding": 3, "is_polar": false, "nearest_neighbours_Å": {"Li–F": 1.92, "Pd–F": 1.92}, "neighbours": {"Li": "6 F (4 at 1.92 to 1.99 and 2 at 2.39 to 2.51 Å)", "Pd1": "6 F at 2.16 Å [PdF₆ octahedron, angles 80 to 100°]", "Pd2": "6 F at 1.92 Å [PdF₆ octahedron]", "F1": "3 Li (1 at 1.92, 1 at 1.94 and 1 at 1.97 Å) and 1 Pd at 2.16 Å", "F2": "1 Pd at 1.92 Å and 3 Li (1 at 1.99, 1 at 2.39 and 1 at 2.51 Å)"}, "shortest_distances_of_other_pairs_Å": {"Li–Li": 2.87, "Li–Pd": 2.95}, "lowest_mixture_of_other_formulas": [{"formula": "Li2PdF6", "space_group": "P4_2/mnm", "share_of_atoms": 0.45, "formation_energy_eV_per_atom": -2.296, "structure_is_from": "the Materials Project"}, {"formula": "LiF", "space_group": "Fm-3m", "share_of_atoms": 0.4, "formation_energy_eV_per_atom": -3.171, "structure_is_from": "the Materials Project"}, {"formula": "PdF2", "space_group": "Pa-3", "share_of_atoms": 0.15, "formation_energy_eV_per_atom": -1.412, "structure_is_from": "the Materials Project"}], "energy_above_that_mixture_meV_per_atom": 55}, "notes_on_the_results": {"notes": ["The lowest orders that were compared lie within 1 meV per magnetic atom of each other, so in this method the crystal would order only below about 10 K, if at all, unless other pairs of spins couple more strongly.", "Through its 6 F, Li shares edges with 4 Li and 2 Pd, and corners with 4 Li (Li–F–Li 118 to 119°) and 2 Pd. Through its 6 F, each Pd shares edges with 6 Li, and corners with 6 Li.", "The PdF₂ in the mixture lies 2 meV per atom below its usual form, which is in space group P4_2/mnm (COD 2310524).", "Another structure of this formula, one from the Materials Project in space group Fm-3m, lies 218 meV per atom above the crystal.", "The magnetic order is undecided, since the lowest states are too close to rank with confidence.", "The band gap is indirect, from the zone-boundary point k = (0, 0, 1.5) to the zone-boundary point k = (0.5, 0, 0.5). Both edges of the gap belong to the majority spin. The least direct gap within one spin lies at the zone-boundary point k = (0.5, 0, 0.5). Here k is in the reciprocal axes of the conventional cell.", "Without a U, the gap in r²SCAN of a compound with moments on an open d shell can be several times too narrow."]}, "run_times": {"relaxation_and_ground_state": ["The learned potential PET-MAD, first guess at the structure, which DFT may not use (20 atoms): 13 s on 4 vCPUs (AMD EPYC).", "r²SCAN single point, 4 runs (20 atoms): from 8 s (54 k-points, light settings) to 17 s (4×4×4 k-mesh, spin-polarised, light settings) on 4 vCPUs (Intel Xeon), summing to 54 s.", "r²SCAN single point, 6 runs (spin-polarised): from 9 s (20 atoms, 196 k-points) to 59 s (40 atoms, 108 k-points) on 16 vCPUs (Intel Xeon), summing to 2.2 min.", "r²SCAN relaxation (20 atoms, 196 k-points, spin-polarised, 17 steps): 77 s on 16 vCPUs (Intel Xeon).", "r²SCAN single point with band energies, 3 runs (20 atoms, 6×6×6 k-mesh, spin-polarised): from 12 s (bands at 19 k-points) to 19 s (bands at 100 k-points) on 16 vCPUs (Intel Xeon), summing to 46 s.", "Together these used 73 vCPU-minutes."]}}